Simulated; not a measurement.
{"formula": "SrZrO3", "space_group": "P4/mbm", "property": "lattice thermal conductivity", "of": {"temperature_K": 300}, "method": {"name": "harmonic phonons by finite displacements in r²SCAN", "program": "Our DFT code for the forces and phonopy 4.13 for the interpolation, with our own scripts for the force constants and sums", "known_error": "In our tests of r²SCAN, 11 of 136 crystals with a measured structure had an imaginary mode, and in 7 crystals whose lowest mode was at 20i to 73i cm⁻¹, VASP's lay within 9 cm⁻¹ of it."}, "notes": ["The remaining notes are on the crystal's structure and ground state.", "The gap in r²SCAN is typically 20 to 30% too narrow, by our tests."], "caution": "Some of these results are doubtful; see the notes after them.", "values": {"conductivity_W_per_m_K": null}, "structure": {"cell": {"a": 5.775, "c": 4.185}, "sites": [["Sr", "2c", 0, 0.5, 0.5], ["Zr", "2a", 0, 0, 0], ["O", "2b", 0, 0, 0.5], ["O", "4g", 0.1941, 0.6941, 0]], "relaxed_in": "r²SCAN", "starting_structure": "a calculated one from the Materials Project"}, "ground_state": {"method": "r²SCAN", "program": "our DFT code", "energy_above_hull_meV_per_atom": 17, "magnetic_order": "none"}, "notes_on_the_results": {"notes": ["No conductivity was calculated, since the Boltzmann equation needs every phonon to be real.", "There are imaginary modes at 3 of the 12 wavevectors that were calculated. The lowest calculated mode is 111i cm⁻¹ at Z. It has 87% of its kinetic energy on O and 13% on Sr. O moves furthest. So the crystal would distort at 0 K, unless zero-point motion prevents it. Heat can make such a structure stable, which harmonic phonons can't show.", "The remaining notes are on the crystal's structure and ground state.", "The crystal lies 17 meV per atom above another structure of this formula, a measured one (COD 1528398) in space group Pnma."]}, "run_times": {"this_property": ["Our DFT code, r²SCAN single point, 27 runs: from 8 s (10 atoms, 64 k-points) to 22 s (20 atoms, 32 k-points) on 4 vCPUs (AMD EPYC), summing to 7.4 min.", "Our DFT code, r²SCAN single point, 29 runs (40 atoms, 16 k-points): 8 to 21 s each on 16 vCPUs, summing to 6.4 min.", "Our DFT code, r²SCAN DFPT permittivity and Born charges with their ground state (10 atoms, 72 k-points, further k-points of its own for the field's response): 26 s on 4 vCPUs (AMD EPYC).", "phonopy, phonon spectrum and thermal properties from given force constants (10 atoms): 2 s on 4 vCPUs (AMD EPYC).", "phonopy, phonon density of states from given force constants (10 atoms): 2 s on 4 vCPUs (AMD EPYC).", "Together these used 2.2 vCPU-hours."]}}